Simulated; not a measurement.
{"formula": "K2Be(C2O4)2", "space_group": "Pnma", "property": "Bader charges", "method": {"name": "r²SCAN, with Bader's analysis of the density", "program": "our DFT code", "known_error": "In our tests on over 100 crystals, our DFT code's and VASP's mean charges of an element differed by 0.01 e in the median, and by about 0.3 e at most, in perchlorates, where our DFT code's match a calculation with all the electrons."}, "notes": ["Sites are numbered by element in the order of the structure's list, and are given only where an element's atoms differ by 0.05 e or more.", "A Bader charge is not an oxidation state: in a salt it's usually smaller, and in an alloy it also counts how the atoms share the space.", "Our own script averages the atoms' charges, and gives any maximum of the density on a bond between two like atoms of a non-metal or metalloid to those atoms.", "The remaining notes are on the crystal's structure and ground state.", "The gap in r²SCAN is typically 20 to 30% too narrow, by our tests."], "values": {"mean_charges_e": {"K": 0.9, "Be": 1.75, "C": 1.75, "O": -1.32}, "charges_of_unlike_sites_e": {"O1": -1.27, "O2": -1.37, "O3": -1.27, "O4": -1.37, "O5": -1.27, "O6": -1.37}, "mean_basin_volumes_Å3": {"K": 19.4, "Be": 1.4, "C": 4.8, "O": 17.0}}, "structure": {"cell": {"a": 13.329, "b": 8.903, "c": 6.63}, "sites": [["K", "8d", 0.1044, 0.0019, 0.1887], ["Be", "4c", 0.2443, 0.25, 0.9221], ["C", "4c", 0.0907, 0.25, 0.7373], ["C", "4c", 0.1801, 0.25, 0.5863], ["C", "8d", 0.1436, 0.6627, 0.6775], ["O", "4c", 0.0032, 0.25, 0.6817], ["O", "4c", 0.1224, 0.25, 0.9217], ["O", "4c", 0.1681, 0.25, 0.4034], ["O", "4c", 0.2649, 0.25, 0.6807], ["O", "8d", 0.092, 0.5878, 0.7918], ["O", "8d", 0.2037, 0.6106, 0.5407]], "relaxed_in": "r²SCAN", "starting_structure": "a measured one from the Crystallography Open Database"}, "ground_state": {"method": "r²SCAN", "program": "our DFT code", "energy_above_hull_meV_per_atom": 51, "magnetic_order": "none"}, "run_times": {"this_property": ["Our DFT code, r²SCAN single point with Bader charges (60 atoms, 48 k-points): 46 s on 16 vCPUs (AMD EPYC)."]}}